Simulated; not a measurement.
{"material": "amorphous SiO₂/largely crystalline HfO₂ with an oxide layer of 75% Sr and 25% Sn", "family": "dipole layers between amorphous silica and largely crystalline hafnia", "design": {"dopant": "Sr", "codopant": "Sn", "share": 25}, "added_cations_1e14_per_cm2": {"Sn": 1.81, "Sr": 5.44}, "method": "Learned potentials made this structure. NEP89 quenched the two films, and PET-MAD relaxed them, and then, with every mass set to 25 u, melted the middle of the stack at 5000 K, held it at 3200 K for 4.5 ps, cooled it to 1400 K in 9 ps and then to 100 K, and relaxed it. r²SCAN at 500 eV (PAW, Γ point, dipole correction) then relaxed it for up to 12 steps, towards 0.12 eV/Å. Atoms tagged 0 stayed where the potentials put them, and those tagged 2 moved as one body. The undoped stacks' and crystalline oxides' values were calculated beforehand in the DFT code, with the same PAW files. A threshold shift is the vacuum step of a blank, which is the same stack with a layer of HfO₂, less this stack's.", "check_against_measurements": "This method missed its check: for six elements, differences between mean shifts were 0.32 V off, where 0.25 was allowed and predicting no change gives 0.44. That supports a large change's direction, and not its size. The other quantities are unchecked. No measured shift was compared for Sn. Measured with Sr alone, in other stacks: the most negative of five caps of unknown dose (Kirsch et al., Applied Physics Letters, 2008), whose shifts were 0.25 to 0.6 V in size (Sivasubramani et al., VLSI Symposium 2007).", "limits": "There is no silicon channel, gate metal or fixed charge, and the layer was put at the interface by hand. The potentials have no explicit long-range electrostatics. PET-MAD's energies favour large dipoles more than r²SCAN's do, so it probably exaggerates differences between layers. The slab's free faces can set its gap. The melt's height is fixed by an assumed volume for each oxide, which the added thickness mostly repeats.", "note": "This is one small glass. Its step scatters from glass to glass by 0.6 to 1.2 V, depending on the layer, so only the mean of many is a prediction. A state's shares are as the DFT code divides it among the atoms, and another division would give other shares.", "zero_of_the_shifts": "The blank only adds HfO₂ to HfO₂, which should shift nothing, yet its vacuum step lies 0.26 ± 0.05 V from that of the stack with no layer, for an unknown cause. So the zero of these shifts is unsure by about that much, and those from the blank were mostly more negative than the measured ones.", "threshold_shift_of_all_cells_V": {"mean": -0.89, "standard_error": 0.088, "cells": 121, "mean_from_the_stack_with_no_layer": -0.623}, "r2SCAN": {"vacuum_step_hafnia_less_silica_eV": 0.186, "slab_gap_eV": 3.588, "highest_filled_state_shares": {"O": 0.94, "Si": 0.0, "Hf": 0.04, "Sr": 0.01, "Sn": 0.01}, "lowest_empty_state_shares": {"O": 0.68, "Si": 0.2, "Hf": 0.02, "Sr": 0.08, "Sn": 0.02}, "threshold_shift_V": -1.184, "largest_force_left_eV_per_angstrom": 0.094, "dopants": {"Sn": {"effective_coordination_number": 4.79, "oxygen_bond_angstrom": 2.009, "share_of_its_oxygens_on_Si": 0.0, "share_of_its_oxygens_on_Hf": 0.9}, "Sr": {"effective_coordination_number": 4.58, "oxygen_bond_angstrom": 2.47, "share_of_its_oxygens_on_Si": 0.41, "share_of_its_oxygens_on_Hf": 0.59}}, "Si_O_Si_bridges": 44, "oxygens_on_one_Si": 8, "O_O_bonds": 0}, "structure_from_the_learned_potentials": {"cell_angstrom": [10.5, 10.5, 29.0], "elements": "O O Si Si Si Si O Si O O O Si O O O O O O O O Si Si Si Si O O O O O O O Si O O O O O O Si O Si O O O Si Si Si Si O O Si Si Si O O O Si O O O O O O Si Si Si O O O O O O Hf O O O Hf O Hf O O Hf Hf O Hf O O O O Hf O Hf Hf O O O O O O O O O O O O O O O O Hf O O Hf Hf O Hf O O O O Hf Hf Hf O Hf Hf Hf Hf O O O O O O Hf O O O O Hf Hf O O Hf Sr O O Sr O O O Sr Sr Sr O O Sn O Sn Sr O O", "tags": "010000111110011101010010010000100010011011011011111011111011000100110000112111222221222122211122112221212111111212222112121212211211222112112121111111111111111111", "positions_angstrom": [[1.488, 1.186, 6.822], [3.499, 1.45, 9.712], [5.208, 3.607, 6.166], [2.001, 6.512, 8.387], [0.108, 1.765, 7.516], [2.524, 10.424, 6.596], [0.851, 1.296, 14.811], [10.425, 1.367, 10.491], [3.144, 3.185, 11.557], [3.583, 0.468, 12.11], [9.692, 2.685, 11.154], [10.142, 4.735, 7.816], [2.964, 9.984, 8.115], [9.719, 10.437, 10.262], [4.722, 9.645, 10.11], [8.375, 0.421, 13.066], [0.076, 7.246, 5.022], [0.718, 5.76, 14.057], [6.92, 10.474, 6.034], [9.412, 7.433, 13.103], [5.449, 0.636, 6.368], [6.545, 5.991, 6.308], [3.988, 4.574, 11.306], [3.738, 6.014, 6.031], [5.057, 3.62, 7.782], [6.519, 3.696, 9.828], [7.717, 6.801, 5.552], [5.443, 2.107, 5.689], [2.614, 6.814, 5.198], [1.752, 9.341, 5.664], [2.375, 7.148, 9.842], [5.653, 4.68, 8.846], [9.348, 0.839, 7.007], [1.266, 7.563, 7.391], [7.992, 8.324, 10.668], [9.539, 5.99, 6.996], [3.376, 6.123, 7.616], [3.824, 8.251, 11.989], [9.427, 4.28, 10.829], [9.103, 8.836, 6.137], [4.527, 9.705, 11.716], [0.43, 1.884, 9.066], [10.342, 3.314, 7.036], [9.267, 1.779, 18.488], [6.694, 3.609, 11.431], [9.23, 7.217, 5.952], [2.877, 1.594, 11.19], [7.15, 0.579, 12.096], [4.416, 5.102, 9.839], [9.298, 4.501, 9.229], [2.345, 1.288, 15.546], [4.172, 0.146, 8.993], [2.665, 7.221, 11.441], [8.016, 4.533, 11.639], [10.466, 5.265, 11.61], [1.284, 7.557, 12.194], [0.122, 6.496, 12.759], [7.96, 9.428, 8.232], [1.292, 1.266, 11.407], [7.289, 0.396, 10.478], [6.523, 4.466, 5.74], [3.907, 4.44, 5.603], [3.986, 0.092, 5.848], [8.216, 9.654, 9.875], [1.427, 7.761, 5.774], [8.323, 10.082, 6.805], [6.58, 2.178, 12.177], [3.114, 5.736, 11.98], [5.176, 6.732, 5.841], [1.083, 5.178, 8.427], [6.45, 5.825, 7.958], [5.37, 0.556, 7.988], [2.268, 9.202, 17.567], [2.264, 0.42, 20.368], [7.515, 4.235, 22.155], [1.054, 2.976, 19.315], [5.83, 9.153, 18.098], [3.923, 5.389, 18.183], [7.516, 8.016, 23.534], [0.521, 6.769, 21.953], [4.016, 4.241, 22.165], [5.766, 5.352, 22.439], [4.014, 8.019, 23.54], [9.266, 0.181, 20.4], [5.766, 0.108, 22.447], [0.516, 4.24, 22.165], [9.266, 1.47, 23.927], [4.164, 7.9, 17.605], [2.265, 1.475, 23.934], [4.016, 2.771, 23.558], [5.766, 1.472, 23.925], [0.669, 6.747, 19.719], [7.354, 6.877, 19.896], [9.436, 9.653, 15.842], [2.266, 9.167, 23.971], [2.266, 3.92, 23.978], [4.076, 2.932, 18.972], [3.308, 2.155, 14.546], [9.262, 3.915, 23.976], [0.519, 9.494, 22.155], [4.008, 1.522, 21.972], [2.308, 8.031, 19.465], [2.264, 6.725, 23.918], [6.204, 4.071, 16.7], [7.514, 1.517, 21.969], [4.022, 10.277, 18.307], [5.415, 4.427, 12.111], [5.682, 5.503, 20.305], [0.844, 5.416, 18.151], [6.938, 5.974, 16.075], [5.576, 8.02, 19.804], [4.004, 6.77, 21.954], [7.641, 1.081, 19.542], [0.518, 8.017, 23.539], [5.768, 9.163, 23.966], [2.266, 0.113, 22.452], [7.516, 9.49, 22.148], [10.463, 7.988, 18.345], [7.215, 5.714, 18.277], [4.014, 9.494, 22.155], [0.419, 1.108, 19.614], [0.516, 2.77, 23.559], [5.739, 4.188, 18.64], [9.267, 6.72, 23.906], [4.016, 1.104, 19.789], [9.266, 5.351, 22.438], [2.265, 5.357, 22.443], [3.891, 6.835, 19.749], [7.832, 8.563, 18.932], [5.769, 3.917, 23.977], [2.692, 10.233, 15.863], [6.936, 0.325, 17.831], [5.764, 6.723, 23.905], [0.518, 1.522, 21.972], [7.516, 2.768, 23.555], [2.321, 5.572, 20.341], [5.012, 6.135, 15.206], [9.264, 9.16, 23.964], [2.372, 4.782, 16.072], [0.364, 5.725, 16.107], [9.267, 0.107, 22.448], [9.028, 6.56, 16.353], [7.514, 6.764, 21.951], [2.327, 3.796, 18.054], [10.374, 9.685, 13.684], [7.037, 2.977, 19.432], [10.152, 3.93, 16.094], [1.306, 3.43, 13.832], [2.304, 2.195, 16.925], [5.791, 0.323, 20.298], [0.924, 0.02, 18.075], [7.193, 7.107, 12.596], [9.274, 1.497, 16.124], [9.249, 4.114, 18.539], [1.814, 7.511, 16.315], [7.31, 5.337, 14.334], [8.876, 8.42, 17.192], [5.925, 9.961, 12.496], [3.506, 6.438, 16.379], [5.255, 3.568, 14.595], [6.808, 8.069, 16.596], [9.254, 5.935, 20.238]]}, "structure_after_r2SCAN": {"cell_angstrom": [10.5, 10.5, 29.0], "elements": "O O Si Si Si Si O Si O O O Si O O O O O O O O Si Si Si Si O O O O O O O Si O O O O O O Si O Si O O O Si Si Si Si O O Si Si Si O O O Si O O O O O O Si Si Si O O O O O O Hf O O O Hf O Hf O O Hf Hf O Hf O O O O Hf O Hf Hf O O O O O O O O O O O O O O O O Hf O O Hf Hf O Hf O O O O Hf Hf Hf O Hf Hf Hf Hf O O O O O O Hf O O O O Hf Hf O O Hf Sr O O Sr O O O Sr Sr Sr O O Sn O Sn Sr O O", "tags": "010000111110011101010010010000100010011011011011111011111011000100110000112111222221222122211122112221212111111212222112121212211211222112112121111111111111111111", "positions_angstrom": [[1.488, 1.186, 6.822], [3.493, 1.448, 9.703], [5.208, 3.607, 6.166], [2.001, 6.512, 8.387], [0.108, 1.765, 7.516], [2.524, 10.424, 6.596], [0.629, 1.032, 14.763], [10.395, 1.319, 10.486], [3.115, 3.181, 11.53], [3.572, 0.466, 12.083], [9.632, 2.627, 11.117], [10.142, 4.735, 7.816], [2.964, 9.984, 8.115], [9.695, 10.389, 10.249], [4.694, 9.623, 10.098], [8.359, 0.353, 12.986], [0.076, 7.246, 5.022], [0.536, 5.612, 14.023], [6.92, 10.474, 6.034], [9.304, 7.293, 12.992], [5.449, 0.636, 6.368], [6.545, 5.991, 6.308], [3.961, 4.562, 11.277], [3.738, 6.014, 6.031], [5.057, 3.62, 7.782], [6.505, 3.693, 9.827], [7.717, 6.801, 5.552], [5.443, 2.107, 5.689], [2.614, 6.814, 5.198], [1.752, 9.341, 5.664], [2.335, 7.146, 9.845], [5.653, 4.68, 8.846], [9.348, 0.839, 7.007], [1.266, 7.563, 7.391], [7.925, 8.292, 10.639], [9.539, 5.99, 6.996], [3.376, 6.123, 7.616], [3.739, 8.26, 11.978], [9.384, 4.222, 10.795], [9.103, 8.836, 6.137], [4.484, 9.686, 11.704], [0.407, 1.845, 9.064], [10.342, 3.314, 7.036], [8.921, 1.614, 18.515], [6.66, 3.578, 11.44], [9.23, 7.217, 5.952], [2.854, 1.592, 11.182], [7.112, 0.538, 12.061], [4.409, 5.113, 9.82], [9.265, 4.468, 9.193], [2.118, 1.041, 15.498], [4.172, 0.146, 8.993], [2.609, 7.196, 11.452], [7.994, 4.486, 11.632], [10.457, 5.2, 11.514], [1.223, 7.468, 12.217], [0.046, 6.379, 12.708], [7.96, 9.428, 8.232], [1.272, 1.251, 11.381], [7.255, 0.374, 10.44], [6.523, 4.466, 5.74], [3.907, 4.44, 5.603], [3.986, 0.092, 5.848], [8.188, 9.628, 9.873], [1.427, 7.761, 5.774], [8.323, 10.082, 6.805], [6.533, 2.131, 12.141], [3.107, 5.727, 11.959], [5.176, 6.732, 5.841], [1.083, 5.178, 8.427], [6.45, 5.825, 7.958], [5.37, 0.556, 7.988], [1.902, 8.997, 17.56], [1.92, 0.175, 20.288], [7.171, 3.983, 22.085], [0.727, 2.752, 19.221], [5.482, 8.955, 18.087], [3.599, 5.194, 18.118], [7.172, 7.764, 23.464], [0.176, 6.518, 21.883], [3.671, 3.989, 22.095], [5.422, 5.1, 22.368], [3.67, 7.767, 23.47], [8.93, -0.074, 20.327], [5.422, -0.144, 22.377], [0.171, 3.988, 22.094], [8.921, 1.218, 23.857], [3.825, 7.709, 17.552], [1.92, 1.223, 23.864], [3.671, 2.519, 23.488], [5.422, 1.22, 23.855], [0.334, 6.53, 19.666], [7.01, 6.634, 19.838], [9.102, 9.349, 15.741], [1.922, 8.916, 23.901], [1.921, 3.668, 23.908], [3.735, 2.725, 18.914], [3.052, 1.913, 14.481], [8.918, 3.664, 23.906], [0.174, 9.242, 22.085], [3.664, 1.27, 21.901], [1.98, 7.815, 19.426], [1.92, 6.473, 23.848], [5.855, 3.895, 16.602], [7.17, 1.266, 21.899], [3.666, 10.066, 18.27], [5.372, 4.39, 12.087], [5.343, 5.259, 20.229], [0.527, 5.216, 18.081], [6.594, 5.798, 16.007], [5.241, 7.784, 19.761], [3.659, 6.518, 21.884], [7.302, 0.867, 19.515], [0.173, 7.766, 23.469], [5.423, 8.911, 23.896], [1.921, -0.139, 22.382], [7.171, 9.238, 22.078], [10.17, 7.797, 18.267], [6.882, 5.496, 18.202], [3.67, 9.243, 22.085], [0.082, 0.898, 19.583], [0.171, 2.518, 23.489], [5.396, 3.976, 18.559], [8.922, 6.468, 23.836], [3.667, 0.899, 19.739], [8.921, 5.099, 22.368], [1.921, 5.106, 22.373], [3.556, 6.612, 19.709], [7.508, 8.317, 18.899], [5.424, 3.665, 23.907], [2.435, 9.989, 15.843], [6.644, 0.084, 17.792], [5.42, 6.471, 23.835], [0.173, 1.27, 21.902], [7.171, 2.516, 23.485], [1.976, 5.343, 20.265], [4.68, 5.966, 15.133], [8.92, 8.909, 23.894], [2.098, 4.587, 16.011], [0.067, 5.574, 16.066], [8.923, -0.145, 22.378], [8.71, 6.328, 16.333], [7.17, 6.512, 21.881], [2.009, 3.584, 17.99], [10.247, 9.492, 13.69], [6.666, 2.753, 19.343], [9.937, 3.732, 15.988], [0.995, 3.232, 13.95], [2.014, 1.985, 16.846], [5.438, 0.078, 20.215], [0.544, -0.126, 17.959], [7.077, 7.043, 12.567], [9.206, 1.169, 16.215], [8.9, 3.925, 18.424], [1.493, 7.313, 16.26], [7.041, 5.248, 14.254], [8.534, 8.197, 17.157], [5.895, 9.92, 12.461], [3.195, 6.255, 16.328], [4.897, 3.433, 14.522], [6.473, 7.869, 16.564], [8.921, 5.707, 20.148]]}, "run_times": ["melt and quench of 2 cells with the learned potential PET-MAD, 64 runs (162 atoms): 2,131 to 4,715 s each on 4 vCPUs (AMD EPYC, Intel Xeon).", "r²SCAN relaxation, 127 runs (162 atoms): 116 to 2,075 s each on 16 vCPUs (AMD EPYC, Intel Xeon).", "HSE06 single point, 3 runs (162 atoms): 518 to 958 s each on 16 vCPUs (AMD EPYC)."]}